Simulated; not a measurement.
{"title": "A matched pair for the selective deposition of Ru: Ru(tmm)(CO)₃, with PhPO₃H₂ as the inhibitor, on Ru(0001) and on SiO₂", "precursor": "Ru(tmm)(CO)₃ [tricarbonyl(trimethylenemethane)ruthenium]", "inhibitor": "PhPO₃H₂ [phenylphosphonic acid]", "series": ["Selective deposition: Ru(tmm)(CO)₃ [tricarbonyl(trimethylenemethane)ruthenium], after each inhibitor, on two surfaces. The first is bare Ru(0001), and the second is amorphous SiO₂ with 4.1 OH per nm²"], "method": "Plane-wave PAW DFT, on periodic slabs. Learned potentials quenched any glass and proposed the poses and paths, and r²SCAN+rVV10 refined the lowest, so it gives the structures, bond lengths and charges. The other functionals' energies are single points on those structures, with hybrids only where the slab has a gap. A lower pose or path may exist, and only a few sorts of first reaction were searched. On a layer those were up to three sorts at what is left of the surface, and one attack on the inhibitor.", "known_errors": "Such calculations failed our test of whether they predict a measured selectivity. A kinetic rule, which we fixed beforehand, turned their energies into a call of growth on one surface, on the other, or with no selectivity. It was right for 22 of 50 published cases (44%), where always saying “no selectivity” is right for 25. Of the 25 selective cases it got 6 and had 3 backwards, and it called 9 of the other 25 selective. Where all the functionals agreed it was right for 19 of 38. On 24 further cases it got 11, as does that same guess. This tests the slabs, the energies and that rule together, and says nothing of any one energy's accuracy. The simpler comparisons of rates that are given here weren't tested themselves, and neither they nor the methods' agreement should be read as a forecast of whether or where a film grows. Each surface is one small, ideal patch, which is taken to stay as it is. A rate is that of the most reactive site that was found, however scarce, so a face with few such sites can seem as reactive as one with many. Steps, grain boundaries, dirt, later reactions, the precursor's decomposition in the gas and the growth of nuclei are left out, so a ratio of first steps' rates isn't a film's selectivity. This method's transition states missed our check against measurements: r²SCAN+rVV10 put 18 of 19, mostly of small molecules on silicon and metals, lower against the gas than experiments do, and was off by 0.38 eV on average (76% of their mean size, or 3.7 decades in a rate at 250 °C), and rev-vdW-DF2 by 0.30 eV (59%). A second check judged r²SCAN+rVV10's mean errors by pass marks that we fixed beforehand. Its measurements are mostly of small molecules, and its desorptions mostly of weakly bound ones, near 200 K. The 55 free-energy barriers to desorption from metals were 22% off, mostly too high, which passes, but is no better than guessing one value for all (rev-vdW-DF2 was 30% off, mostly too low, and misses). Without Au and Ag r²SCAN+rVV10's error is 32%, which would miss. The 31 on bare oxides and graphite were 18% off, which passes (rev-vdW-DF2 was 29% off, and misses). The 20 prefactors of desorption were 1.5 decades off, mostly too high, which only just passes, but is no better than guessing one value for all. The 16 free-energy barriers to a first reaction on metals were 26% off, mostly too low, which misses (rev-vdW-DF2 was 26% off, mostly too low, and misses). The 14 free-energy barriers to a layer's decomposition on metals were 51% off, mostly too high, which misses, and is no better than guessing one value for all (rev-vdW-DF2 was 50% off, and misses). The worst was four times too high, in a perfect layer that left its fragments no free site, and 3 more layers gave no value. The 10 chances that a precursor reacts at a collision were 4.2 decades off, too high in 8, which misses, and is no better than guessing one value for all (rev-vdW-DF2 was 4.0 decades off, too high in 8, and misses). About half of those references are our estimates from the dose that saturates a face, whereas the calculation is for its best site. The 12 chances that H₂ or CH₄ reacts at a collision with a metal were 1.6 decades off, too high in 12, which passes (rev-vdW-DF2 was 1.0 decades off, too high in 10, and passes). The 43 full layers' densities were 27% off, which misses. On metals the outcome was right for 42 of 43 molecules that react on heating, and 18 of 27 that leave whole, which misses. Another 5 of its slowest cases hadn't ended. No rate was checked for a precursor of Mo, Ru or Hf, on a native oxide, or for any precursor on a layer. The SiO₂ slab isn't in its lowest form. The values here count from the slab as it was prepared, unless they say otherwise.", "definitions": "Energies are electronic ones, in eV, with no zero-point term. A binding energy, a top and a reaction energy count from the surface and the molecule apart, and are negative where they lie lower. A reaction's top is its highest saddle, or what stands in for one, and its products may lie higher still. Its barrier is that top above the whole molecule's bound state, as it's given. No barrier was searched between that state and the gas or a path's start, so the desorption barrier is taken as the binding's size. A reaction's values are those of the site where its path was followed, and its product may lie lower at another. A table of the fastest reaction's rates takes each method's own fastest at each temperature. But on a layer each reaction's way in from the gas was followed too, and gives the top where it's the harder step. A layer's loss counts from the intact layer, with any co-reactant apart. It's that of one of the better-held molecules, so a weaker one may go sooner, and the last ones later. A method that has no value for it is given r²SCAN+rVV10's in the fates. Those and the uptakes are a freshly dosed layer's, before any co-reactant. A star marks what is bound to the surface, and ·H a molecule or ligand that has taken up a hydrogen.", "rates": {"about": "Rates are by transition-state theory, from each named method's energies on r²SCAN+rVV10's structures, with a value for each temperature. The spread is the range of the methods' logarithms. rev-vdW-DF2 and optB88-vdW are close kin, so their agreement shows little. Gases are ideal, with their translation, rigid rotation, symmetry number and spin. Calculated vibrations are r²SCAN+rVV10's harmonic ones, of the whole molecule and of the surface's light atoms that it engages. A small imaginary one counts as real, and any under 50 cm⁻¹ is raised to that. Estimated vibrations come from a rule of ours, which turns a gas's rigid motions into soft vibrations and is fitted to calculated ones, so their prefactors are only typical ones. On 919 calculated states, most of them outside that fit, it misses the free energy's thermal part by 12% on average (about 13-fold in a rate at 280 °C), and by far more with bulky ligands, so it's shifted to match a like calculated state where there is one. For a bulky precursor that is bonded or reacting on an insulator's layer, that shift instead comes from fits of ours to how tightly its structure is held, made on about 4,000 calculated states. With each face left out in turn, they miss those states' thermal part by 5% on average (about threefold in a rate at 250 °C). They're less sure in the most crowded states, and at a top that is no saddle. On a conductor's layer the same fits are used, and are less sure, since they were made on insulators. They're corrected there by half of their mean miss on the clean face, for that precursor or else for others. Every site is taken to cover 0.2 nm², to match the calculated one, to ignore its neighbours and to trap each molecule that strikes it while it's empty. Desorption follows from that by detailed balance. “At once” marks a constant over kT/h, about 10¹³ s⁻¹, where this theory fails and no spread is given. A reaction's rate is how fast an unreacted site is converted for good, if that were its only reaction. A product can fall back until its by-product leaves, or until a further step uses it up, which is assumed to take a second. Only the time that a site spends unreacted is counted, so a rate can exceed that step's. A layer's group that leaves as a molecule counts as lost only once it's in the gas. An H atom that splits off an arriving molecule on a metal is assumed not to return. The rate includes the wait for a molecule, so it can't exceed the collisions, and methods that all reach that limit may still differ on the barrier. Tunnelling, other conformers and a weakly bound molecule's free gliding are left out, so the spread isn't the whole error. These are single steps on an ideal face, and not rates of growth.", "celsius": [150, 250, 350], "pressures_Pa": {"precursor": 10, "inhibitor": 100}}, "surfaces": {"Ru(0001)": {"is": "bare Ru(0001)", "work_function_eV": {"r²SCAN+rVV10": 5.15}}, "SiO₂": {"is": "amorphous SiO₂ with 4.1 OH per nm²", "note": "This is one patch of 1.5 nm² of one glass, whose sites differ from each other and from other patches'. It has strained small rings, and hollows about 5 Å deep.", "its_form_here": "These are the values of another form of the surface, 0.02 eV below the prepared one in r²SCAN+rVV10, to which it relaxed once a molecule was taken off.", "slab's_band_edges_from_the_vacuum_eV": {"r²SCAN+rVV10": {"highest_filled": -7.92, "lowest_empty": -1.73}, "HSE06-D3(BJ)": {"highest_filled": -8.86, "lowest_empty": -1.55}}}}, "precursor_on_the_clean_surfaces": {"Ru(0001)": {"cell": "1.01 nm², 64 atoms before the gas, 3×3 k-points and 540 eV", "doubts": ["Some of these results are doubtful; see the notes after them."], "whole_molecule": {"held_by": "10 bonds between its C and the face's Ru, 3 bonds between its Ru and the face's Ru and 1 bond between its O and the face's Ru", "shortest_distances_Å": {"its C to the face's Ru": 2.0, "its Ru to the face's Ru": 2.66, "its O to the face's Ru": 2.19}, "its_most_stretched_bond": "Ru–C, by 61%", "bader_charge_of_the_bound_molecule_e": -1.39, "binding_energy_eV": {"r²SCAN+rVV10": -4.17, "rev-vdW-DF2": -3.54, "optB88-vdW": -3.2, "spread": "0.97 eV (23%)"}, "vibrations": "calculated", "desorption": {"log10_prefactor_per_second_at_250_C": 18.9, "log10_rate_constant_per_second": {"r²SCAN+rVV10": [-32.3, -22.5, -15.8], "rev-vdW-DF2": [-24.7, -16.3, -10.7], "optB88-vdW": [-20.7, -13.1, -8.0], "spread": [11.6, 9.4, 7.8]}}}, "fastest_reaction_by_r²SCAN+rVV10_at_250_C": {"equation": "Ru(tmm)(CO)₃ → C₇H₅O₃Ru* + H*, by C–H scission", "doubts": ["Its top is the highest structure on the lowest way through all that DFT's search calculated, and may be no true saddle.", "Some of these results are doubtful; see the notes after them."], "sort": "scission of one of its C–H bonds", "lengths_at_its_top_Å": {"C–H, parting": 1.57}, "bader_charge_of_the_gas's_atoms_at_its_end_e": -1.74, "barrier_eV": {"r²SCAN+rVV10": 0.26, "rev-vdW-DF2": 0.26, "optB88-vdW": 0.31, "spread": "0.05 eV (19%)"}, "top_eV": {"r²SCAN+rVV10": -3.91, "rev-vdW-DF2": -3.27, "optB88-vdW": -2.89, "spread": "1.02 eV (26%)"}, "reaction_energy_eV": {"r²SCAN+rVV10": -4.55, "rev-vdW-DF2": -3.88, "optB88-vdW": -3.49, "spread": "1.06 eV (23%)"}, "vibrations": "calculated", "log10_prefactor_per_second_at_250_C": 13.1, "notes_on_the_results": {"doubts": ["An approximate top stands in for its transition state, so its rate is rough."]}}, "log10_rate_of_the_fastest_reaction_per_site_per_second": {"r²SCAN+rVV10": [4.2, 4.2, 4.1], "rev-vdW-DF2": [4.2, 4.2, 4.1], "optB88-vdW": [4.2, 4.2, 4.1], "spread": [0.0, 0.0, 0.0]}, "other_reactions": [{"equation": "Ru(tmm)(CO)₃ → Ru(tmm)(CO)₂* + CO*", "doubts": ["Some of these results are doubtful; see the notes after them."], "r²SCAN+rVV10": {"reaction_energy_eV": -4.26}, "notes_on_the_results": {"doubts": ["At 250 °C its product mostly falls back.", "Its top has no imaginary vibration among the atoms that were moved, so it's very flat, or needs more of the face to move.", "Its reaction energy is that of a lower form of the product, to which no way was calculated."]}}], "notes_on_the_results": {"doubts": ["The bound molecule has a bond far longer than in the gas (Ru–C, by 61%), so it's only loosely called whole. Its binding, and the barriers that count from it, are those of a molecule that has already opened or partly come apart."]}}, "SiO₂": {"cell": "1.45 nm², 101 atoms before the gas, 1×1 k-points and 540 eV", "whole_molecule": {"held_by": "1 hydrogen bond between its O and the face's H", "shortest_distances_Å": {"its O to the face's H": 2.04}, "bader_charge_of_the_bound_molecule_e": 0.04, "binding_energy_eV": {"r²SCAN+rVV10": -0.86, "rev-vdW-DF2": -0.73, "optB88-vdW": -1.06, "HSE06-D3(BJ)": -0.93, "ωB97M-V": -0.89, "spread": "0.33 eV (38%)"}, "vibrations": "calculated", "desorption": {"log10_prefactor_per_second_at_250_C": 17.6, "log10_rate_constant_per_second": {"r²SCAN+rVV10": [8.8, 10.5, 11.6], "rev-vdW-DF2": [10.3, 11.7, 12.7], "optB88-vdW": [6.3, 8.5, 9.9], "HSE06-D3(BJ)": [7.9, 9.8, 11.0], "ωB97M-V": [8.4, 10.2, 11.4], "spread": [4.0, 3.2, 2.8]}}}, "fastest_reaction_by_r²SCAN+rVV10_at_250_C": {"equation": "O–H* + Ru(tmm)(CO)₃ → O–Ru(CO)₃(tmm·H)*", "doubts": ["Some of these results are doubtful; see the notes after them."], "sort": "addition of the face's O–H to its tmm ligand and its Ru", "lengths_at_its_top_Å": {"O–H, parting": 1.51, "H–C, forming": 1.3, "Ru–O, forming": 3.41}, "bader_charge_of_the_gas's_atoms_at_its_end_e": 0.73, "barrier_eV": {"r²SCAN+rVV10": 1.03, "rev-vdW-DF2": 0.96, "optB88-vdW": 0.96, "HSE06-D3(BJ)": 1.05, "ωB97M-V": 1.02, "spread": "0.09 eV (9%)"}, "top_eV": {"r²SCAN+rVV10": 0.17, "rev-vdW-DF2": 0.24, "optB88-vdW": -0.1, "HSE06-D3(BJ)": 0.12, "ωB97M-V": 0.13, "spread": "0.34 eV (200%)"}, "reaction_energy_eV": {"r²SCAN+rVV10": -1.23, "rev-vdW-DF2": -1.05, "optB88-vdW": -1.39, "HSE06-D3(BJ)": -1.19, "ωB97M-V": -1.33, "spread": "0.34 eV (28%)"}, "vibrations": "calculated", "log10_prefactor_per_second_at_250_C": 12.0, "notes_on_the_results": {"doubts": ["By r²SCAN+rVV10 at 250 °C its product mostly falls back, so its rate rests on the assumed further step, and would be higher if that is quicker.", "Its reaction energy is that of a lower form of the product, to which no way was calculated."]}}, "log10_rate_of_the_fastest_reaction_per_site_per_second": {"r²SCAN+rVV10": [-3.4, -3.8, -5.5], "rev-vdW-DF2": [-4.3, -5.5, -6.9], "optB88-vdW": [-0.3, -2.2, -4.2], "HSE06-D3(BJ)": [-2.8, -4.1, -5.8], "ωB97M-V": [-3.0, -3.0, -4.6], "spread": [4.0, 3.3, 2.7]}, "other_reactions": [{"equation": "Ru(tmm)(CO)₃ → Ru(tmm)(CO)₂* + CO", "doubts": ["Some of these results are doubtful; see the notes after them."], "r²SCAN+rVV10": {"reaction_energy_with_the_by_product_in_the_gas_eV": 0.93}, "notes_on_the_results": {"doubts": ["Its saddle is very loose, or another motion's."]}}]}}, "inhibitor_on_the_clean_surfaces": {"Ru(0001)": {"cell": "1.01 nm², 64 atoms before the gas, 3×3 k-points and 540 eV", "whole_molecule": {"held_by": "5 bonds between its C and the face's Ru and 1 bond between its O and the face's Ru", "shortest_distances_Å": {"its C to the face's Ru": 2.13, "its O to the face's Ru": 2.17}, "its_most_stretched_bond": "C–C, by 5%", "bader_charge_of_the_bound_molecule_e": -0.63, "binding_energy_eV": {"r²SCAN+rVV10": -3.85, "rev-vdW-DF2": -3.3, "optB88-vdW": -3.03, "spread": "0.82 eV (21%)"}, "vibrations": "calculated", "desorption": {"log10_prefactor_per_second_at_250_C": 19.5, "log10_rate_constant_per_second": {"r²SCAN+rVV10": [-26.9, -18.0, -12.0], "rev-vdW-DF2": [-20.4, -12.7, -7.6], "optB88-vdW": [-17.2, -10.2, -5.4], "spread": [9.7, 7.8, 6.6]}}}, "fastest_reaction_by_r²SCAN+rVV10_at_250_C": {"equation": "PhPO₃H₂ → C₆H₆O₃P* + H*, by O–H scission", "sort": "scission of its O–H bond", "lengths_at_its_top_Å": {"O–H, parting": 1.23}, "bader_charge_of_the_gas's_atoms_at_its_end_e": -1.4, "barrier_eV": {"r²SCAN+rVV10": 0.22, "rev-vdW-DF2": 0.23, "optB88-vdW": 0.29, "spread": "0.07 eV (32%)"}, "top_eV": {"r²SCAN+rVV10": -3.63, "rev-vdW-DF2": -3.07, "optB88-vdW": -2.75, "spread": "0.88 eV (24%)"}, "reaction_energy_eV": {"r²SCAN+rVV10": -5.06, "rev-vdW-DF2": -4.38, "optB88-vdW": -4.09, "spread": "0.97 eV (19%)"}, "vibrations": "calculated", "log10_prefactor_per_second_at_250_C": 12.6}, "log10_rate_of_the_fastest_reaction_per_site_per_second": {"r²SCAN+rVV10": [5.3, 5.3, 5.2], "rev-vdW-DF2": [5.3, 5.3, 5.2], "optB88-vdW": [5.3, 5.3, 5.2], "spread": [0.0, 0.0, 0.0]}, "other_reactions": [{"equation": "PhPO₃H₂ → C₆H₆O₃P* + H*, by C–H scission", "r²SCAN+rVV10": {"reaction_energy_eV": -3.66}}]}, "SiO₂": {"cell": "1.45 nm², 101 atoms before the gas, 1×1 k-points and 540 eV", "whole_molecule": {"held_by": "2 hydrogen bonds between its O and the face's H and 1 hydrogen bond between its H and the face's O", "shortest_distances_Å": {"its O to the face's H": 1.65, "its H to the face's O": 1.83}, "bader_charge_of_the_bound_molecule_e": 0.06, "binding_energy_eV": {"r²SCAN+rVV10": -1.68, "rev-vdW-DF2": -1.58, "optB88-vdW": -1.89, "HSE06-D3(BJ)": -1.85, "ωB97M-V": -1.7, "spread": "0.31 eV (18%)"}, "vibrations": "calculated", "desorption": {"log10_prefactor_per_second_at_250_C": 19.8, "log10_rate_constant_per_second": {"r²SCAN+rVV10": [0.8, 4.5, 6.9], "rev-vdW-DF2": [2.1, 5.5, 7.8], "optB88-vdW": [-1.7, 2.5, 5.2], "HSE06-D3(BJ)": [-1.1, 2.9, 5.6], "ωB97M-V": [0.6, 4.3, 6.8], "spread": [3.8, 3.0, 2.6]}}}, "fastest_reaction_by_r²SCAN+rVV10_at_250_C": {"equation": "OH* + PhPO₃H₂ → C₆H₆O₃P* + H₂O", "sort": "condensation of its O–H with the face's O–H group", "lengths_at_its_top_Å": {"O–H, parting": 1.24, "Si–O, parting": 1.81, "H–O, forming": 1.17, "Si–O, forming": 1.78}, "barrier_eV": {"r²SCAN+rVV10": 0.82, "rev-vdW-DF2": 0.83, "optB88-vdW": 0.91, "HSE06-D3(BJ)": 0.9, "ωB97M-V": 0.9, "spread": "0.09 eV (11%)"}, "top_eV": {"r²SCAN+rVV10": -0.86, "rev-vdW-DF2": -0.75, "optB88-vdW": -0.98, "HSE06-D3(BJ)": -0.94, "ωB97M-V": -0.79, "spread": "0.23 eV (27%)"}, "reaction_energy_with_the_by_product_in_the_gas_eV": {"r²SCAN+rVV10": -0.62, "rev-vdW-DF2": -0.54, "optB88-vdW": -0.76, "HSE06-D3(BJ)": -0.76, "ωB97M-V": -0.68, "spread": "0.22 eV (35%)"}, "desorption_barrier_of_the_by_product_eV": {"r²SCAN+rVV10": 0.7, "rev-vdW-DF2": 0.63, "optB88-vdW": 0.66, "HSE06-D3(BJ)": 0.65, "ωB97M-V": 0.66, "spread": "0.07 eV (10%)"}, "vibrations": "calculated", "log10_prefactor_per_second_at_250_C": 12.4}, "log10_rate_of_the_fastest_reaction_per_site_per_second": {"r²SCAN+rVV10": [3.5, 4.9, 4.5], "rev-vdW-DF2": [3.4, 4.6, 3.7], "optB88-vdW": [2.4, 4.3, 5.0], "HSE06-D3(BJ)": [2.5, 4.3, 4.9], "ωB97M-V": [2.5, 4.3, 4.1], "spread": [1.1, 0.6, 1.3]}, "other_reactions": [{"equation": "PhPO₃H₂ → C₆H₆O₃P* + H*, by O–H scission, opening one of the face's Si–O bonds", "doubts": ["Some of these results are doubtful; see the notes after them."], "r²SCAN+rVV10": {"reaction_energy_eV": -1.33}, "notes_on_the_results": {"doubts": ["At 250 °C its product mostly falls back.", "Its reaction energy is that of a lower form of the product, to which no way was calculated."]}}]}}, "inhibitor_layers": {"Ru(0001)": {"form": "a layer of PC₆H₆O₃ from PhPO₃H₂, held by C–Ru and O–Ru bonds (PhPO₃H₂ → PC₆H₆O₃* + ½ H₂)", "molecules_in_the_cell": 3, "molecules_per_nm2": 1.9, "height_Å": 4.5, "bonds_to_the_face": {"O–Ru": {"for_each_molecule": 2.0, "mean_Å": 2.13}, "C–Ru": {"for_each_molecule": 4.0, "mean_Å": 2.23}}, "share_of_the_face_hidden_from_above": 0.87, "widest_opening_from_above_Å": 1.6, "widest_opening_with_one_missing_Å": 6.7, "energy_of_adding_the_first_eV": {"r²SCAN+rVV10": -4.53, "rev-vdW-DF2": -3.95, "optB88-vdW": -3.72, "spread": "0.81 eV (18%)"}}, "SiO₂": {"form": "a layer of PC₆H₆O₃ from PhPO₃H₂, held by O–Si bonds, in place of some of the face's OH (PhPO₃H₂ + OH* → PC₆H₆O₃* + H₂O)", "molecules_in_the_cell": 5, "molecules_per_nm2": 3.4, "height_Å": 4.3, "bonds_to_the_face": {"O–Si": {"for_each_molecule": 1.0, "mean_Å": 1.62}}, "hydrogen_bonds": {"the face's O–H to its O": {"for_each_molecule": 0.2, "mean_Å": 1.66}}, "share_of_the_face_hidden_from_above": 0.96, "widest_opening_from_above_Å": 1.3, "widest_opening_with_one_missing_Å": 2.3, "face's_protons_left_in_the_cell": {"O–H": 1}, "energy_of_adding_the_first_eV": {"r²SCAN+rVV10": -0.96, "rev-vdW-DF2": -0.91, "optB88-vdW": -1.02, "HSE06-D3(BJ)": -1.08, "ωB97M-V": -0.93, "spread": "0.17 eV (18%)"}, "loss_by_heat": {"equation": "C₆H₆O₃P* + H* → PhPO₃H₂", "doubts": ["Some of these results are doubtful; see the notes after them."], "note": "In r²SCAN+rVV10 its top is crossed far faster than this, and the rate is set by the escape of what leaves.", "reaction_energy_with_the_by_product_adsorbed_eV": {"r²SCAN+rVV10": 1.91, "rev-vdW-DF2": 1.59, "optB88-vdW": 1.67, "HSE06-D3(BJ)": 1.79, "ωB97M-V": 1.79, "spread": "0.32 eV (17%)"}, "vibrations": "estimated", "notes_on_the_results": {"doubts": ["Its saddle is very loose, or another motion's.", "The layer is crowded, in that its weakest molecule gains 0.4 eV less than a lone one in r²SCAN+rVV10. Any one molecule's loss can relieve that, so a fast loss may only thin the layer."]}}}}, "precursor_on_a_full_layer": {"Ru(0001)": {"cell": "1.57 nm², with 148 atoms in the slab and its layer, 2×2 k-points and a cutoff of 540 eV", "whole_molecule": {"held_by": "no bond or hydrogen bond, going by distances", "shortest_distances_Å": {"its O to an inhibitor's H": 2.49}, "height_of_its_Ru_above_the_undisturbed_layer's_highest_heavy_atom_Å": 1.9, "bader_charge_of_the_bound_molecule_e": -0.02, "binding_energy_eV": {"r²SCAN+rVV10": -0.67, "rev-vdW-DF2": -0.55, "optB88-vdW": -0.75, "spread": "0.20 eV (30%)"}, "vibrations": "estimated", "desorption": {"log10_prefactor_per_second_at_250_C": 17.6, "log10_rate_constant_per_second": {"r²SCAN+rVV10": [10.9, 12.2, 13.0], "rev-vdW-DF2": [12.4, "at once", "at once"], "optB88-vdW": [9.9, 11.4, 12.4], "spread": [2.5, null, null]}}}, "fastest_reaction_by_r²SCAN+rVV10_at_250_C": {"equation": "[C₆H₆O₃P]* + Ru(tmm)(CO)₃ → [C₆H₆O₃P]Ru(tmm)(CO)₂* + CO, where the inhibitor's group is in square brackets", "sort": "an attack at a lone pair of the inhibitor's O", "lengths_at_its_top_Å": {"Ru–C, parting": 2.66, "Ru–O, forming": 2.62}, "barrier_eV": {"r²SCAN+rVV10": 1.69, "rev-vdW-DF2": 1.64, "optB88-vdW": 1.63, "spread": "0.06 eV (4%)"}, "reaction_energy_with_the_by_product_in_the_gas_eV": {"r²SCAN+rVV10": 0.96, "rev-vdW-DF2": 1.07, "optB88-vdW": 0.88, "spread": "0.19 eV (20%)"}, "desorption_barrier_of_the_by_product_eV": {"r²SCAN+rVV10": 0.37, "rev-vdW-DF2": 0.37, "optB88-vdW": 0.42, "spread": "0.05 eV (14%)"}, "vibrations": "estimated", "log10_prefactor_per_second_at_250_C": 12.8}, "log10_rate_of_the_fastest_reaction_per_site_per_second": {"r²SCAN+rVV10": [-12.7, -10.4, -8.9], "rev-vdW-DF2": [-13.6, -11.2, -9.5], "optB88-vdW": [-11.0, -9.1, -7.7], "spread": [2.6, 2.1, 1.8]}}, "SiO₂": {"cell": "1.45 nm², with 171 atoms in the slab and its layer, 1×1 k-points and a cutoff of 540 eV", "doubts": ["Some of these results are doubtful; see the notes after them."], "whole_molecule": {"held_by": "no bond or hydrogen bond, going by distances", "shortest_distances_Å": {"its H to an inhibitor's H": 2.22}, "height_of_its_Ru_above_the_undisturbed_layer's_highest_heavy_atom_Å": 1.7, "bader_charge_of_the_bound_molecule_e": 0.0, "binding_energy_eV": {"r²SCAN+rVV10": -0.58, "rev-vdW-DF2": -0.5, "optB88-vdW": -0.74, "HSE06-D3(BJ)": -0.6, "ωB97M-V": -0.66, "spread": "0.24 eV (41%)"}, "vibrations": "estimated", "desorption": {"log10_prefactor_per_second_at_250_C": 17.6, "log10_rate_constant_per_second": {"r²SCAN+rVV10": [11.9, 13.0, "at once"], "rev-vdW-DF2": [12.9, "at once", "at once"], "optB88-vdW": [10.0, 11.5, 12.4], "HSE06-D3(BJ)": [11.7, 12.9, "at once"], "ωB97M-V": [11.1, 12.3, "at once"], "spread": [2.9, null, null]}}}, "fastest_reaction_by_r²SCAN+rVV10_at_250_C": {"equation": "[C₆H₆O₃P]* + Ru(tmm)(CO)₃ → [C₆H₆O₃P]Ru(tmm)(CO)₂* + CO, where the inhibitor's group is in square brackets", "doubts": ["Some of these results are doubtful; see the notes after them."], "sort": "an attack at a lone pair of the inhibitor's O", "lengths_at_its_top_Å": {"Ru–C, parting": 2.94, "Ru–O, forming": 2.94}, "barrier_eV": {"r²SCAN+rVV10": 1.89, "rev-vdW-DF2": 1.91, "optB88-vdW": 1.76, "HSE06-D3(BJ)": 1.88, "ωB97M-V": 1.64, "spread": "0.27 eV (14%)"}, "reaction_energy_with_the_by_product_in_the_gas_eV": {"r²SCAN+rVV10": 1.12, "rev-vdW-DF2": 1.24, "optB88-vdW": 0.92, "HSE06-D3(BJ)": 1.05, "ωB97M-V": 0.72, "spread": "0.52 eV (46%)"}, "desorption_barrier_of_the_by_product_eV": {"r²SCAN+rVV10": 0.17, "rev-vdW-DF2": 0.15, "optB88-vdW": 0.23, "HSE06-D3(BJ)": 0.16, "ωB97M-V": 0.19, "spread": "0.08 eV (47%)"}, "vibrations": "estimated", "log10_prefactor_per_second_at_250_C": 13.1, "notes_on_the_results": {"doubts": ["Its saddle wasn't followed down to the reactants and the products."]}}, "log10_rate_of_the_fastest_reaction_per_site_per_second": {"r²SCAN+rVV10": [-16.8, -13.7, -11.6], "rev-vdW-DF2": [-18.0, -14.7, -12.4], "optB88-vdW": [-13.4, -10.9, -9.2], "HSE06-D3(BJ)": [-16.6, -13.5, -11.4], "ωB97M-V": [-12.9, -10.6, -8.9], "spread": [5.1, 4.1, 3.5]}, "notes_on_the_results": {"doubts": ["D3's coefficients for Ru switch near these structures, by a step of about 0.13 eV for each such atom, so HSE06-D3(BJ)'s values are less sure."]}}}, "precursor_on_a_layer_with_one_molecule_missing": {"Ru(0001)": {"cell": "1.57 nm², with 132 atoms in the slab and its layer, 2×2 k-points and a cutoff of 540 eV", "not_searched": ["No further reaction was searched, since in the learned potential the precursor reacts freely with the face itself."], "whole_molecule": {"held_by": "bonding of its C to the face's Ru, bonding of its Ru to the face's Ru, bonding of its O to the face's Ru and hydrogen bonding of its O to an inhibitor's H", "shortest_distances_Å": {"its C to the face's Ru": 1.96}, "height_of_its_Ru_above_the_undisturbed_layer's_highest_heavy_atom_Å": -1.9, "bader_charge_of_the_bound_molecule_e": -1.29, "binding_energy_eV": {"r²SCAN+rVV10": -3.95, "rev-vdW-DF2": -3.36, "optB88-vdW": -3.21, "spread": "0.74 eV (19%)"}, "vibrations": "estimated", "desorption": {"log10_prefactor_per_second_at_250_C": 19.3, "log10_rate_constant_per_second": {"r²SCAN+rVV10": [-27.4, -18.5, -12.4], "rev-vdW-DF2": [-20.4, -12.8, -7.7], "optB88-vdW": [-18.7, -11.5, -6.5], "spread": [8.7, 7.0, 5.9]}}}, "fastest_reaction_by_r²SCAN+rVV10_at_250_C": {"equation": "Ru(tmm)(CO)₃ → Ru(tmm)(CO)₂* + CO*", "doubts": ["Some of these results are doubtful; see the notes after them."], "sort": "scission of its Ru–CO bond", "reaction_energy_eV": {"r²SCAN+rVV10": -4.05, "rev-vdW-DF2": -3.41, "optB88-vdW": -3.28, "spread": "0.77 eV (19%)"}, "vibrations": "estimated", "notes_on_the_results": {"doubts": ["A constrained structure stands in for its transition state, so its rate is rough. By r²SCAN+rVV10 at 250 °C its product mostly falls back, so its rate rests on the assumed further step, and would be higher if that is quicker, as when its parts move apart on the metal or one of them desorbs.", "No top was located before its product, and none is given. A constrained structure beyond that product stands in for one in its rates, which would be about the same without it."]}}, "log10_rate_of_the_fastest_reaction_per_site_per_second": {"r²SCAN+rVV10": [1.5, 1.2, 1.0], "rev-vdW-DF2": [0.8, 0.7, 0.6], "optB88-vdW": [1.0, 0.9, 0.7], "spread": [0.7, 0.5, 0.4]}}, "SiO₂": {"cell": "1.45 nm², with 157 atoms in the slab and its layer, 1×1 k-points and a cutoff of 540 eV", "whole_molecule": {"held_by": "no bond or hydrogen bond, going by distances", "shortest_distances_Å": {"its H to an inhibitor's O": 2.25}, "height_of_its_Ru_above_the_undisturbed_layer's_highest_heavy_atom_Å": -0.2, "bader_charge_of_the_bound_molecule_e": 0.0, "binding_energy_eV": {"r²SCAN+rVV10": -0.81, "rev-vdW-DF2": -0.74, "optB88-vdW": -1.04, "HSE06-D3(BJ)": -0.87, "ωB97M-V": -0.88, "spread": "0.30 eV (37%)"}, "vibrations": "estimated", "desorption": {"log10_prefactor_per_second_at_250_C": 17.6, "log10_rate_constant_per_second": {"r²SCAN+rVV10": [9.2, 10.8, 11.9], "rev-vdW-DF2": [10.1, 11.5, 12.5], "optB88-vdW": [6.5, 8.6, 10.0], "HSE06-D3(BJ)": [8.5, 10.3, 11.4], "ωB97M-V": [8.4, 10.2, 11.4], "spread": [3.6, 2.9, 2.5]}}}, "fastest_reaction_by_r²SCAN+rVV10_at_250_C": {"equation": "[C₆H₆O₃P]* + Ru(tmm)(CO)₃ → [C₆H₆O₃P]Ru(tmm)(CO)₂* + CO, where the inhibitor's group is in square brackets", "doubts": ["Some of these results are doubtful; see the notes after them."], "sort": "an attack at a lone pair of the inhibitor's O", "lengths_at_its_top_Å": {"Ru–C, parting": 2.59, "Ru–O, forming": 2.58}, "barrier_eV": {"r²SCAN+rVV10": 1.72, "rev-vdW-DF2": 1.76, "optB88-vdW": 1.64, "HSE06-D3(BJ)": 1.82, "ωB97M-V": 1.68, "spread": "0.18 eV (10%)"}, "top_eV": {"r²SCAN+rVV10": 0.91, "rev-vdW-DF2": 1.02, "optB88-vdW": 0.6, "HSE06-D3(BJ)": 0.95, "ωB97M-V": 0.8, "spread": "0.42 eV (46%)"}, "reaction_energy_with_the_by_product_in_the_gas_eV": {"r²SCAN+rVV10": 0.55, "rev-vdW-DF2": 0.68, "optB88-vdW": 0.3, "HSE06-D3(BJ)": 0.5, "ωB97M-V": 0.22, "spread": "0.46 eV (84%)"}, "desorption_barrier_of_the_by_product_eV": {"r²SCAN+rVV10": 0.16, "rev-vdW-DF2": 0.14, "optB88-vdW": 0.22, "HSE06-D3(BJ)": 0.17, "ωB97M-V": 0.18, "spread": "0.08 eV (50%)"}, "vibrations": "calculated and estimated", "log10_prefactor_per_second_at_250_C": 13.2, "notes_on_the_results": {"doubts": ["Its saddle wasn't followed down to the reactants and the products."]}}, "log10_rate_of_the_fastest_reaction_per_site_per_second": {"r²SCAN+rVV10": [-12.1, -9.9, -8.3], "rev-vdW-DF2": [-13.4, -10.9, -9.2], "optB88-vdW": [-8.4, -6.9, -5.8], "HSE06-D3(BJ)": [-12.5, -10.2, -8.6], "ωB97M-V": [-10.8, -8.8, -7.5], "spread": [5.0, 4.0, 3.4]}, "other_reactions": [{"equation": "O–H* + Ru(tmm)(CO)₃ → O–Ru(CO)₃(tmm·H)*", "r²SCAN+rVV10": {"reaction_energy_eV": -0.03}, "notes_on_the_results": {"doubts": ["At 250 °C its product mostly falls back."]}}]}}, "comparison": {"about": "These are calculated steps on ideal slabs, and no forecast of whether or where a film grows, even where the methods agree. A rule that we built on such steps called 22 of 50 published cases of selective deposition rightly (44%), where always saying “no selectivity” gets 25. What follows comes from the same states as the rates above. The precursor's uptake is how often an empty site gains it for at least a second. Where the bound molecule stays that long, every collision is assumed to count, less any that a calculated saddle before that state turns back. Otherwise it's the collisions times the chance of its likeliest reaction that leaves its central atom there. It has a range where a product can fall back or carry that atom off, or where the whole molecule, if it ignored its neighbours, would fill most sites but leaves within a second, as the further step that uses that state up takes a second or no time. Where r²SCAN+rVV10 has a by-product leave within that second, its calculated exit is the further step, and gives no range. By our own criterion the inhibitor stays where a lone molecule takes the layer's form within 100 s at 100 Pa, and then can't return to the gas within a second. A form that loses an H to a metal, or an acidic one to a bare metallic nitride's N or a metal's adsorbed O (whose hop to the metal is assumed), stays instead unless it's over 0.2 eV uphill in free energy, with that H adsorbed or gone as H₂ at 0.1 Pa, and always where we lack the H's energy. The layer is then taken to be complete, unless heat removes one of its molecules, or takes one over the top of a scission on a metal (other than a β hydrogen's), within a second, which may only thin it, and the precursor then has no rate. Nor has it where a form that wouldn't last crosses such a top, or loses one of two fragments other than H, sooner than it returns to the gas. Otherwise, where no form stays the surface is taken to be clean, though a few molecules may still break there, and where only another form does, whose layer wasn't calculated, the precursor has no rate. A layer is full by our own cut-off on what a further molecule gains, and a missing molecule's site is as it was before the inhibitor came. Further bonds, cross-links and reactions of a molecule's leftover ligands are left out, and only a few sorts of loss were searched. A form that has given off a by-product is assumed not to return, though on a hydroxylated oxide it might, by taking a neighbouring OH's proton.", "the_inhibitor's_fate": {"Ru(0001)": {"note": "These leave out its decomposition, which has no calculated rate.", "r²SCAN+rVV10": ["stays unless it decomposes", "stays unless it decomposes", "stays unless it decomposes"], "rev-vdW-DF2": ["stays unless it decomposes", "stays unless it decomposes", "stays unless it decomposes"], "optB88-vdW": ["stays unless it decomposes", "stays unless it decomposes", "stays unless it decomposes"]}, "SiO₂": {"r²SCAN+rVV10": ["stays", "stays", "stays"], "rev-vdW-DF2": ["stays", "stays", "stays unless it decomposes"], "optB88-vdW": ["stays", "stays", "stays"], "HSE06-D3(BJ)": ["stays", "stays", "stays"], "ωB97M-V": ["stays", "stays", "stays"]}}, "log10_of_the_precursor's_uptake_on_Ru(0001)_over_that_on_SiO₂": {"without the inhibitor": {"r²SCAN+rVV10": [7.6, 8.0, "7.0 to 9.6"], "rev-vdW-DF2": [8.5, "7.9 to 9.6", "7.5 to 11.0"], "optB88-vdW": [4.5, "4.7 to 6.4", "4.8 to 8.3"], "spread": [4.0, 3.3, 2.7]}}, "at_250_C": {"the inhibitor": "By r²SCAN+rVV10, on Ru(0001) the inhibitor stays unless it decomposes, and on SiO₂ it stays. On Ru(0001) one more molecule would still lower the free energy, by about 0.5 eV, so a real layer may be denser, and may block better. On Ru(0001) no rate is given for the layer's loss by heat or H₂. On SiO₂ no rate is given for the layer's loss by H₂. The film's own surface is like Ru(0001), so in this model further doses of the inhibitor would fare on the film as they do there.", "without the inhibitor": "By r²SCAN+rVV10, on Ru(0001) the precursor binds by 4.2 eV and stays, and is assumed to be taken up at every collision, which is an upper limit, as any barrier on its way in is left out. On Ru(0001) its bound state already has a bond far longer than in the gas, and so is partly reacted. On SiO₂ the precursor is taken up by reacting (O–H* + Ru(tmm)(CO)₃ → O–Ru(CO)₃(tmm·H)*), at about 10^-4 s⁻¹. Its calculated uptake is at least tenfold faster on Ru(0001) by all 3 methods."}}}